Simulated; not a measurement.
{"formula": "Ti6AuGa", "space_group": "Pm-3", "property": "orbital make-up of the electronic states", "method": {"name": "r²SCAN, with Löwdin's projections of the states", "program": "our DFT code", "known_error": "In our tests on 61 crystals, our DFT code and VASP agreed within 0.05 eV on a centre and 1 point on a share nine times in ten, but another choice of orbitals often changes a share by 10 to 60% of itself, and typically moves a centre by 0.1 eV, or by 0.3 for an early metal's d and 0.7 for a metal's p."}, "notes": ["Our DFT code projects the states on free atoms' orbitals, made orthogonal by Löwdin's method, and our own script averages over energy, so counts and shares are approximate.", "A shell's centre is the mean energy of the middle 80% of its filled states, over all its element's atoms, and its marks are the means around their 10% and 90% points. Its count includes its share of the bonds, so a formally empty shell has one too.", "Energies are from the Fermi level, and states are counted down to −12 eV, or −17 for Ti 3d, Ga 4s and Ga 4p. A shell may have gaps between its marks, so its centre is a mean and needn't be a level. Weight in a distant band can pull a mark far out, and the centre too.", "Densities of states are of both spins, and are converged to about 5%, except beside narrow peaks and in dips. Those at the Fermi level are averaged over about 0.1 eV, so beside a steep edge they take in its tail.", "The rest of the states lies in shells that aren't named, such as most elements' outer s, or in no orbital, as between the atoms. Most metals' empty p shells aren't projected on, so their neighbours' counts and shares take in part of that weight.", "These states are calculated without spin–orbit coupling, which would split Au 5d."], "caution": "The crystal's structure or ground state is in some doubt; see the notes after the results.", "values": {"filled_shells": {"Ti 3d": {"electrons_per_atom": 3.0, "centre_eV": -1.13, "lower_mark_eV": -3.8, "upper_mark_eV": -0.2}, "Au 5d": {"electrons_per_atom": 9.4, "centre_eV": -5.57, "lower_mark_eV": -5.7, "upper_mark_eV": -5.0}, "Ga 4s": {"electrons_per_atom": 1.2, "centre_eV": -6.92, "lower_mark_eV": -7.8, "upper_mark_eV": -4.2}, "Ga 4p": {"electrons_per_atom": 2.8, "centre_eV": -2.45, "lower_mark_eV": -4.1, "upper_mark_eV": -0.9}}, "states_at_the_fermi_level_per_eV_per_atom": 1.0, "mean_states_per_eV_per_atom_in_ranges_from_the_fermi_level": {"−1.5 to 0 eV": 1.26, "−0.3 to 0 eV": 1.2, "0 to 0.3 eV": 0.62, "0 to 1.5 eV": 1.01}, "shares_at_the_fermi_level_percent": {"Ti 3d": 87, "Ga 4p": 2, "Au 5d": 1, "the rest": 10}, "states_at_the_fermi_level_per_eV_per_atom_of_its_element": {"Ti 3d": 1.16, "Au 5d": 0.088, "Ga 4s": 0.023, "Ga 4p": 0.19}}, "structure": {"cell": {"a": 5.074}, "sites": [["Ti", "6f", 0.2486, 0, 0.5], ["Au", "1a", 0, 0, 0], ["Ga", "1b", 0.5, 0.5, 0.5]], "relaxed_in": "r²SCAN", "starting_structure": "a calculated one from the Open Quantum Materials Database"}, "ground_state": {"method": "r²SCAN", "program": "our DFT code", "energy_above_hull_meV_per_atom": 0, "magnetic_order": "antiferromagnetic", "kind_of_order_is_decided_in_this_method": false}, "notes_on_the_results": {"notes": ["Within 1.5 eV of the Fermi level the density of states, per eV and atom and averaged over about 0.1 eV, is highest (1.78) at +0.80 eV. It stays above half of that from +0.43 to +1.13 eV. Within 1.5 eV of the Fermi level it is lowest (0.48) at the upper end of that range.", "The remaining notes are on the crystal's structure and ground state.", "The magnetic order is undecided, since the lowest states are too close to rank with confidence. DFT often gives a metal weak moments that the real one lacks, so this one's may not be real."]}, "run_times": {"this_property": ["Our DFT code, r²SCAN single point with density of states (16 atoms, 175 k-points, 1,053-point k-mesh for the density of states, spin-polarised): 62 s on 16 vCPUs (AMD EPYC)."]}}